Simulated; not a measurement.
{"formula": "UIr3", "space_group": "Pm-3m", "property": "plasma frequency and Fermi velocity", "method": {"name": "r²SCAN", "program": "The DFT code and BoltzTraP2 26.3.1", "known_error": "In our tests on 28 metals, its plasma frequencies missed the measured ones by 13% in the median and were mostly too high, most of all in the magnets Fe and FeSn, at 1.7 and 2.6 times the measured."}, "notes": ["BoltzTraP2 interpolated the bands from 140 irreducible k-points. The sums over the Fermi surface are at 300 K, without spin–orbit coupling. The plasma frequency is Drude's, unscreened. All electrons are taken to have one mean free path λ, which isn't calculated. Correlations that make electrons heavier are left out.", "In reality an actinide's 5f bands are much changed by spin–orbit coupling and by correlation, which are left out, so these figures are only a rough guide wherever those bands reach the Fermi level.", "These are the figures of the magnetic order that is given, and can change much with that order.", "The remaining notes are on the crystal's structure and ground state.", "A partly filled 5f shell has several states in r²SCAN, and a calculation can end in one that is up to 0.1 eV per atom above the lowest, with another gap and another ranking of the magnetic orders. In our tests, r²SCAN's volumes for metals with moments on uranium ran from 4% too small to 7% too large.", "DFT can miss strong correlation in the 5f bands of uranium, so the real states at the Fermi level may be quite different.", "r²SCAN can give a metal moments that are too large, or that the real one lacks, and can choose the wrong order."], "caution": "The crystal's structure or ground state is in some doubt; see the notes after the results.", "values": {"plasma_frequency_eV": 4.48, "rms_fermi_velocity_1e5_m_per_s": 3.67, "resistivity_times_mean_free_path_1e-16_ohm_m2": 10.1, "spin_polarisation_of_current_percent": -10}, "structure": {"cell": {"a": 4.029}, "sites": [["U", "1a", 0, 0, 0], ["Ir", "3c", 0, 0.5, 0.5]], "relaxed_in": "r²SCAN", "starting_structure": "a measured one from the Crystallography Open Database"}, "ground_state": {"method": "r²SCAN", "program": "dft", "energy_above_hull_meV_per_atom": 0, "magnetic_order": "ferromagnetic", "kind_of_order_is_decided_in_this_method": false}, "notes_on_the_results": {"notes": ["The mean plasma frequency is 3.01 eV for the majority spin and 3.31 eV for the minority spin, which add in squares. In these sums the two spins have 0.67 and 0.26 states per eV and atom, with root-mean-square velocities of 2.91 and 5.13 × 10⁵ m/s. With one relaxation time, the current's spin polarisation is 10%, in favour of the minority spin.", "The remaining notes are on the crystal's structure and ground state.", "The ground state's moments on uranium are the spins alone, without the orbital moments that spin–orbit coupling brings. The real moments on uranium, and their order, may be quite different, and in many such metals they vanish.", "The magnetic order is undecided, since the lowest states are too close to rank with confidence.", "Spin–orbit coupling takes the ground state's largest spin moment from 0.80 to 0.42 μB."]}, "run_times": {"this_property": ["r²SCAN single point with band energies, 2 runs (4 atoms, 3,456 k-points, spin-polarised): 53 s (bands at 55 k-points) and 56 s (bands at 140 k-points) on 4 vCPUs (AMD EPYC).", "r²SCAN single point with band energies (4 atoms, 3,456 k-points, bands at 320 k-points, spin-polarised): 21 s on 16 vCPUs (AMD EPYC).", "BoltzTraP2, band interpolation and Boltzmann transport, 2 runs (4 atoms): 18 s (17 bands, 55 irreducible k-points) and 19 s (16 bands, 140 irreducible k-points) on 4 vCPUs (AMD EPYC).", "Together these used 15 vCPU-minutes."]}}